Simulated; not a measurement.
{"formula": "KAlSiO4", "space_group": "P6_3", "property": "Seebeck coefficient against doping and temperature", "of": {"carriers": "holes"}, "method": {"name": "Boltzmann equation at a constant relaxation time, on r²SCAN's bands with spin–orbit coupling", "program": "The DFT code and BoltzTraP2 26.3.1", "known_error": "In our only tests with gaps over 1 eV in r²SCAN, on three oxides and TiCoSb, whose gaps reach 2.2 eV, it fell short of all 14 measured coefficients, typically by a third. Our checks add no k-points between the lines that a note describes, so a value can occasionally be off by several times what they show, above all where many bands cross near an edge, as in a supercell."}, "notes": ["Each mass is that of one parabolic band with as many holes and the same conductivity or Seebeck coefficient.", "The values without an axis are for grains of all orientations side by side.", "While one sign of carrier conducts, the coefficient depends on how the relaxation time changes with energy, and not on its length. The second set of values has scattering in proportion to the density of states, which in doped crystals missed measurements by more, nearly always falling short, and sometimes had the wrong sign.", "Doping only moves the Fermi level in the static crystal's bands, which is crude at 10²¹ per cm³. Phonon drag and polarons are left out, and whether the crystal can be so doped or so heated isn't calculated.", "The remaining notes are on the crystal's structure and ground state.", "The gap in r²SCAN is typically 20 to 30% too narrow, by our tests."], "caution": "Some of these results are doubtful; see the notes after them.", "structure": {"cell": {"a": 5.147, "c": 8.777}, "sites": [["K", "2a", 0, 0, 0], ["Al", "2b", "1/3", "2/3", 0.1929], ["Si", "2b", "1/3", "2/3", 0.8108], ["O", "2b", "1/3", "2/3", 0.9951], ["O", "6c", 0.0149, 0.6239, 0.7527]], "relaxed_in": "r²SCAN", "starting_structure": "a calculated one from the Materials Project"}, "values": {"net_doping_per_cm3": [1e+18, 1e+19, 1e+20, 1e+21], "seebeck_coefficient_microvolt_per_K": {"300 K": [713, 515, 323, 161], "600 K": [813, 615, 417, 225], "900 K": [845, 647, 449, 251]}, "seebeck_coefficient_with_scattering_by_density_of_states_microvolt_per_K": {"300 K": [616, 419, 228, 91], "600 K": [764, 566, 371, 198], "900 K": [823, 625, 427, 237]}, "seebeck_coefficient_by_axis_microvolt_per_K": {"a": {"300 K": [676, 478, 284, 118], "600 K": [776, 578, 380, 191], "900 K": [821, 623, 425, 230]}, "c": {"300 K": [730, 532, 339, 175], "600 K": [824, 626, 428, 233], "900 K": [851, 653, 454, 255]}}, "conductivity_over_relaxation_time_1e18_per_ohm_m_s": {"300 K": [0.0094, 0.094, 0.92, 7.6], "600 K": [0.0069, 0.069, 0.69, 6.5], "900 K": [0.0061, 0.061, 0.61, 5.9]}, "conductivity_over_relaxation_time_by_axis_1e18_per_ohm_m_s": {"a": {"300 K": [0.0043, 0.043, 0.41, 2.8], "600 K": [0.0023, 0.023, 0.22, 1.9], "900 K": [0.0017, 0.017, 0.17, 1.6]}, "c": {"300 K": [0.02, 0.2, 1.9, 17], "600 K": [0.016, 0.16, 1.6, 16], "900 K": [0.015, 0.15, 1.5, 15]}}, "fermi_level_below_the_valence_band_top_eV": {"300 K": [-0.14, -0.08, -0.02, 0.05], "600 K": [-0.36, -0.24, -0.12, 0.01], "900 K": [-0.59, -0.41, -0.23, -0.04]}, "conductivity_mass_in_electron_masses": {"300 K": [3.0, 3.0, 3.1, 3.7], "600 K": [4.1, 4.1, 4.1, 4.3], "900 K": [4.6, 4.6, 4.6, 4.8]}, "seebeck_mass_in_electron_masses": {"300 K": [5.5, 5.5, 5.7, 6.8], "600 K": [6.0, 6.0, 6.0, 5.9], "900 K": [5.1, 5.1, 5.1, 4.9]}, "highest_power_factor_over_relaxation_time_1e10_W_per_m_K2_s": {"300 K": 20, "600 K": 33, "900 K": 37}, "doping_at_that_power_factor_per_cm3": {"300 K": 1e+21, "600 K": 1e+21, "900 K": 1e+21}, "seebeck_coefficient_at_that_power_factor_microvolt_per_K": {"300 K": 161, "600 K": 225, "900 K": 251}, "gap_of_these_bands_eV": 5.22}, "ground_state": {"method": "r²SCAN", "program": "dft", "energy_above_hull_meV_per_atom": 0, "magnetic_order": "none"}, "notes_on_the_results": {"notes": ["The bands have a gap of 5.22 eV, against a gap of 5.23 eV without spin–orbit coupling.", "Within 0.3 eV of their top, the valence bands have maxima at a point near k = (0, 0, 0.25) (2 valleys), at M (3 valleys, 0.08 eV lower), at Γ (one valley, in one spin–orbit branch, 0.12 eV lower) and at A (one valley, 0.13 eV lower). Here k is in the reciprocal axes of the conventional cell. Valleys with a barrier of under 15 meV between them count as one. Where the coupling parts the spins, a valley that is named for a point may lie beside it. Where two bands cross, the interpolation can make the crossing look like a valley.", "The sums count the calculated bands' states within 1.2 eV of the band edges, with BoltzTraP2's limit on the Fermi function's argument (fd._FD_XMAX) set to 60. For the second set, our script finds the mean squared velocity at each energy in bins of 0.005 meV, on up to eight randomly shifted k-meshes.", "BoltzTraP2 interpolated the bands from 275 k-points that symmetry leaves distinct, and misses further points near the edges by about 1 meV. The crystal's lattice planes lie up to 8.8 Å apart, so each k-point near a band edge was put on a line of 20 across the zone, at right angles to those planes. As a check, the sums were repeated with lines of half as many, and with a Fourier series that is smoother from one line to the next, each time with other random shifts. That changes the given tables of Seebeck coefficients and conductivities by 3% or less, with a coefficient's size taken as at least 86 μV/K and at most 500.", "The highest power factor is sought among the dopings of 10¹⁷ to 10²¹ per cm³ that give the coefficient the carriers' own sign, and leave the Fermi level within 0.5 eV of the gap. At 300, 600 and 900 K it is still rising at one of those limits."]}, "run_times": {"this_property": ["r²SCAN+SOC single point with band energies, 3 runs (14 atoms, 75 k-points): from 10 s (bands at 12 k-points) to 33 s (bands at 56 k-points) on 16 vCPUs (Intel Xeon), summing to 58 s.", "r²SCAN+SOC single point with band energies (14 atoms, 75 k-points, bands at 214 k-points): 2.0 min on 16 vCPUs (Intel Xeon).", "BoltzTraP2, band interpolation and Boltzmann transport, 3 runs (14 atoms, 16 bands): from 38 s (185 irreducible k-points) to 52 s (275 irreducible k-points) on 4 vCPUs (AMD EPYC), summing to 2.2 min.", "BoltzTraP2, band interpolation and search for valleys (14 atoms, 16 bands, 67 irreducible k-points): 4 s on 4 vCPUs (AMD EPYC).", "Together these used 57 vCPU-minutes."]}}